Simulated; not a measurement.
{"material": "amorphous Hf₈₂Sc₁₃Mg₅ oxide", "nominal_atomic_percent": {"Hf": 28.42, "Mg": 1.73, "O": 65.34, "Sc": 4.51}, "how_its_cells_were_made": "The learned potential PET-MAD-S 1.6 cooled 6 melts of about 99 atoms (starting temperature 4100 to 4500 K) at 96 to 290 K/ps, with its pressure corrected to DFT's, to 45% of their starting temperature, and then to 300 K in a few ps. VASP, in r²SCAN+rVV10 without spin, then relaxed each glass's atoms and volume at 0 K. Springs kept the hot anions from pairing. So fast a quench leaves more disorder than a real glass has, and the composition may really crystallise or unmix.", "cell": "Number 5 of 6. One cell's values scatter about the glass's.", "atoms_in_the_cell": {"Hf": 28, "Mg": 2, "O": 64, "Sc": 4}, "structure": {"method": "A learned potential's quench, last relaxed in r²SCAN+rVV10 by our DFT code.", "cubic_cell_side_angstrom": 10.633, "positions_angstrom": {"Hf": [[4.19, 5.15, 3.44], [9.8, 5.8, 4.06], [3.58, 4.42, 0.32], [7.67, 4.14, 8.51], [5.31, 7.3, 0.06], [6.37, 5.91, 5.65], [4.14, 4.93, 7.77], [5.41, 8.5, 7.45], [3.55, 10.26, 10.12], [10.49, 9.85, 9.22], [0.24, 1.82, 7.62], [7.32, 7.56, 2.91], [5.04, 1.6, 7.97], [3.01, 8.58, 2.45], [5.89, 2.09, 0.77], [0.41, 7.28, 0.93], [8.0, 4.59, 1.1], [10.26, 2.0, 4.31], [8.03, 0.4, 2.52], [8.44, 7.21, 9.8], [8.99, 7.5, 6.65], [7.91, 0.52, 6.74], [9.1, 1.78, 10.31], [0.82, 3.95, 1.88], [2.89, 2.9, 5.48], [5.28, 10.54, 4.45], [2.54, 10.23, 6.37], [2.42, 7.4, 9.07]], "Mg": [[6.52, 2.76, 3.81], [3.26, 1.53, 2.48]], "O": [[1.54, 4.29, 10.53], [0.42, 1.23, 9.64], [4.01, 6.03, 9.55], [8.46, 2.17, 3.35], [0.6, 6.75, 9.53], [8.95, 5.89, 8.17], [0.01, 3.94, 3.99], [2.58, 8.36, 7.28], [6.96, 9.49, 3.4], [1.42, 3.37, 7.44], [1.34, 1.49, 5.54], [6.15, 10.41, 7.5], [4.2, 3.15, 6.92], [2.69, 4.52, 2.2], [9.23, 7.77, 3.48], [6.8, 1.09, 5.14], [9.63, 3.3, 8.68], [3.32, 0.38, 8.21], [0.42, 5.89, 2.44], [2.57, 0.13, 1.13], [5.79, 6.8, 3.88], [7.14, 7.58, 0.98], [2.21, 5.81, 7.73], [8.93, 0.57, 8.57], [4.56, 8.86, 1.11], [6.44, 3.66, 1.95], [6.58, 7.78, 9.08], [3.2, 7.02, 3.67], [7.46, 0.78, 0.64], [5.94, 1.15, 2.65], [0.72, 10.44, 7.41], [9.64, 3.33, 1.02], [6.21, 4.96, 7.44], [10.0, 0.1, 3.54], [9.42, 6.0, 0.49], [3.64, 10.33, 3.35], [5.14, 0.87, 9.89], [9.72, 8.6, 0.15], [2.44, 7.33, 0.72], [1.69, 9.27, 9.73], [4.0, 1.02, 5.78], [4.26, 8.54, 9.25], [9.27, 8.46, 8.34], [4.79, 5.75, 1.39], [9.41, 1.87, 6.15], [0.09, 7.03, 5.53], [7.01, 7.79, 6.4], [5.75, 4.36, 4.61], [3.95, 2.58, 1.0], [9.05, 9.48, 5.9], [2.99, 4.97, 5.23], [4.62, 3.53, 9.31], [0.96, 8.8, 2.37], [1.14, 2.02, 2.65], [4.58, 6.67, 6.64], [8.15, 5.55, 2.89], [7.13, 5.45, 10.07], [1.81, 9.02, 4.92], [7.43, 3.03, 10.23], [3.84, 2.89, 3.79], [6.96, 2.3, 7.68], [4.53, 9.18, 5.72], [8.38, 5.74, 5.56], [9.68, 0.4, 1.03]], "Sc": [[10.52, 9.0, 4.46], [0.55, 4.82, 8.72], [2.52, 7.03, 5.7], [0.73, 0.15, 1.87]]}}, "density": {"method": "The volume that VASP's r²SCAN+rVV10 gave after the learned potential's quench.", "known_error": "It was 4% from the measured density (root mean square) in 45 oxide glasses and dense films.", "g_per_cm3": 8.63}, "thermal_conductivity": {"method": "Calculated by the harmonic theory of Allen and Feldman, in r²SCAN+rVV10 without spin, by our plane-wave PAW DFT code. That relaxed the cell's atoms again at its volume, to 0.003 eV/Å, and found its force constants by perturbation theory, at 500 eV and Γ. They were interpolated to 4×4×4 wavevectors, with the long-ranged forces of the Born charges. A mode's diffusivity sums its couplings to the others by the heat flux, and we gave that sum's delta function a Gaussian's standard deviation of 1.2 meV, which is four spacings of the lower half of the modes. The modes have Bose–Einstein statistics, and the structure is frozen at every temperature. Anharmonicity, the long free paths of sound waves, any electrons' heat and a film's interfaces are left out.", "known_error": "It usually reads low, and it failed its check on films. For about 55 bulk oxide glasses at room temperature, it gave a median 0.8 of the measured value, and 0.65 to 1.1 for eight in ten. About a quarter of those were measured as diffusivities, which we multiplied by our own heat capacities. For 19 oxide and nitride films the median was 0.8 too, but that range was 0.5 to 1.6, and it predicted the changes between one laboratory's films no better than assuming none. In–Zn and In–Ga–Zn oxides read 0.45 to 0.75, and no oxide of Hf or Zr could be checked. Other temperatures are nearly unchecked, and the cold values can be much lower still, as Si₃N₄'s was at 100 K.", "cautions": ["Some of these results are doubtful; see the notes after them."], "at_300_k_w_per_m_k": 0.856, "along_x_y_and_z_at_300_k_w_per_m_k": [0.83, 0.872, 0.867], "by_temperature_w_per_m_k": {"100 K": 0.415, "150 K": 0.576, "200 K": 0.701, "250 K": 0.791, "300 K": 0.856, "400 K": 0.937, "500 K": 0.982, "600 K": 1.01}, "notes_on_the_results": {"cautions": ["In this cell, some interpolated modes away from Γ are imaginary, and are left out."]}}, "dielectric_response": {"method": "Perturbation theory in r²SCAN+rVV10 by our DFT code, on a shifted 2×2×2 mesh, with the ions' part from the harmonic modes at Γ. One soft mode can dominate that part in a cell.", "known_error": "These weren't themselves checked against measurements. In 356 oxide cells both constants were a median 2% above those of a method in VASP, whose static constant erred by about 25% against measured oxides. That one was 1.6 to 1.8 times too high for five of nine films with much La or Zr, and only 0.4 to 0.6 of the four highest measured constants, those of Nb₂O₅, SrTa₂O₆, LaLuO₃ and a bismuth borate.", "electronic_dielectric_constant": 4.3, "static_dielectric_constant": 24.7, "mean_born_charges_e": {"Hf": 4.94, "Mg": 2.27, "O": -2.47, "Sc": 3.88}}, "notes_on_the_results": {"remarks": ["3 of the 6 melts showed Bragg peaks at first, and ended amorphous only when cooled again, faster."]}, "run_times": ["r²SCAN+rVV10 relaxation, perturbation theory with a field and Allen–Feldman sums in our DFT code (98 atoms): 757 s on 16 vCPUs (AMD EPYC)."]}